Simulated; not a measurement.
{"formula": "MgZr(BO3)2", "space_group": "R-3", "property": "band gap", "method": {"name": "HSE06, without phonons or spin–orbit coupling, but for the values that name the coupling", "program": "dft"}, "notes": ["Coordinates of k are in the reciprocal axes of the conventional cell."], "values": {"band_gap_eV": 6.07, "gap_type": "indirect", "valence_top_at": "zone-boundary point k = (0.5, 0, 0.5)", "conduction_bottom_at": "zone-boundary point k = (0, 0.5, 1)", "least_direct_gap_eV": 6.17, "least_direct_gap_at": "zone-boundary point k = (0.5, 0, 0.5)", "band_gap_with_spin_orbit_eV": 6.07}, "structure": {"cell": {"a": 4.753, "c": 15.169}, "sites": [["Mg", "3a", 0, 0, 0], ["Zr", "3b", 0, 0, 0.5], ["B", "6c", 0, 0, 0.2515], ["O", "18f", 0.0021, 0.2908, 0.2502]], "relaxed_in": "r²SCAN", "starting_structure": "a calculated one, made by putting other elements into a structure from the Materials Project or the Crystallography Open Database and relaxing it with the learned potential PET-OMat"}, "ground_state": {"method": "r²SCAN", "program": "dft", "energy_above_hull_meV_per_atom": 16, "band_gap_eV": 4.84, "magnetic_order": "none"}, "notes_on_the_results": {"notes": ["Spin–orbit coupling doesn't change the gap in r²SCAN on this structure, and so is taken not to change HSE06's."], "on_the_method": {"known_error": "In our tests on 19 crystals other than halides to which it gave over 6 eV, HSE06 missed the measured gap, mostly an edge of absorption, by 0.65 eV on average, and was usually too narrow."}}, "run_times": {"this_property": ["HSE06 single point with band energies (10 atoms, 4×4×4 k-mesh, bands at 1 k-point): 7 s on 16 vCPUs (AMD EPYC).", "r²SCAN+SOC single point with band energies (10 atoms, 100 k-points, with a search for the band edges over many further k-points): 6 s on 16 vCPUs (AMD EPYC).", "Together these used 3.5 vCPU-minutes.", "Of these, the runs added for a study of the band edges with spin–orbit coupling (methods run: r²SCAN+SOC) used 96 vCPU-seconds.", "A calculation may also rest on runs that weren't added for it."]}}